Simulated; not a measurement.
{"formula": "LaPtSi", "space_group": "I4_1md", "property": "plasma frequency and Fermi velocity", "method": {"name": "r²SCAN", "program": "The DFT code and BoltzTraP2 26.3.1", "known_error": "In our tests on 28 metals, its plasma frequencies missed the measured ones by 13% in the median and were mostly too high, most of all in the magnets Fe and FeSn, at 1.7 and 2.6 times the measured."}, "notes": ["BoltzTraP2 interpolated the bands from 387 irreducible k-points. The sums over the Fermi surface are at 300 K, without spin–orbit coupling. The plasma frequency is Drude's, unscreened. All electrons are taken to have one mean free path λ, which isn't calculated. Correlations that make electrons heavier are left out."], "structure": {"cell": {"a": 4.274, "c": 14.598}, "sites": [["La", "4a", 0, 0, 0], ["Pt", "4a", 0, 0, 0.4124], ["Si", "4a", 0, 0, 0.5804]], "relaxed_in": "r²SCAN", "starting_structure": "a calculated one from the Materials Project"}, "values": {"plasma_frequency_eV": 3.03, "rms_fermi_velocity_1e5_m_per_s": 3.47, "resistivity_times_mean_free_path_1e-16_ohm_m2": 21.1, "lowest_plasma_frequency_eV": 2.64, "highest_plasma_frequency_eV": 3.21, "resistivity_times_mean_free_path_along_best_axis_1e-16_ohm_m2": 18.8, "resistivity_times_mean_free_path_along_worst_axis_1e-16_ohm_m2": 28.0}, "ground_state": {"method": "r²SCAN", "program": "dft", "energy_above_hull_meV_per_atom": 0, "magnetic_order": "none"}, "notes_on_the_results": {"notes": ["The plasma frequency is 3.21 eV in the ab plane and 2.64 along c, with a root mean square of 3.03. On their own k-mesh, these sums have 0.65 states per eV and atom at the Fermi level.", "The resistivity times λ is 18.8 × 10⁻¹⁶ Ω m² in the ab plane and 28.0 along c, with a harmonic mean of 21.1."]}, "run_times": {"this_property": ["r²SCAN single point with band energies, 2 runs (6 atoms, 400 k-points): 18 s (bands at 65 k-points) and 31 s (bands at 161 k-points) on 4 vCPUs (AMD EPYC).", "r²SCAN single point with band energies, 3 runs (6 atoms, 400 k-points): from 13 s (bands at 320 k-points) to 20 s (bands at 387 k-points) on 16 vCPUs (AMD EPYC), summing to 50 s.", "BoltzTraP2, band interpolation and Boltzmann transport, 3 runs (6 atoms, 7 bands): from 4 s (65 irreducible k-points) to 5 s (387 irreducible k-points) on 4 vCPUs (AMD EPYC), summing to 13 s.", "Together these used 17 vCPU-minutes."]}}